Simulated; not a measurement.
{"material": "amorphous Hf₅₁Si₄₉ oxynitride with 20% N", "family": "amorphous high-κ oxides", "design": {"base": "Hf", "second": "Si", "second_percent": 49, "third": null, "third_percent": 0, "fourth": null, "fourth_percent": 0, "nitrogen": 20}, "nominal_atomic_percent": {"Hf": 18.1, "N": 12.9, "O": 51.61, "Si": 17.39}, "method": "One cell of this glass, which learned potentials quenched from the melt and DFT then relaxed. One cell's values scatter about the glass's. Springs kept the hot anions from pairing. So fast a quench leaves more disorder than a real glass has, and the composition may really crystallise or unmix. VASP then calculated the cells in r²SCAN+rVV10 at one k-point, without spin. A cell counts as relaxed if no force is over 0.15 eV/Å. A learned potential proposes how the ions follow a strain or a field, and directions in which it slides are pinned. That can leave one cell's modulus a fifth too high. The moduli are Voigt's averages, an upper bound. Neighbours are counted within 1.32 times the cation's usual distance to its three nearest anions, and their means are over the cations. The mean bond length averages each kind of bond's median. The formation energy is from the elements' crystals and molecules, whose runs had their own cutoff and k-meshes, with no correction. The electrons' responses are plain r²SCAN's. The spectrum is of independent electrons on a finer mesh, with the empty bands raised by HSE06's shift. Tauc's line is fitted where α is 30,000 to 200,000 per cm, and no gap is given where it ends well below the cells' lowest transitions. The index is at 633 nm, from ε∞ in a finite field, with that spectrum's dispersion.", "check_against_measurements": {"summary": "Against measurements on dense films and bulk glasses of oxides and oxynitrides, this method's mean error, and its root-mean-square error in a change, were: density 1% low and 5% (45 cases); Young's modulus 18% low and 21% (29 cases); index 1% high and 3% (34 cases); dielectric constant κ 3% low and 37% (76 cases); Tauc gap 13% low and 23% (31 cases, and 1 with no value). Over amorphous materials of all sorts, they were 1% high and 2% for 50 bond lengths, and 1% high and 13% for 53 coordination numbers. No formation energy or thermal conductivity was compared.", "properties": {"density": {"bar": "met", "least_change_taken_as_resolved": "12%"}, "Young's modulus": {"bar": "missed, with an error in a change of 21% (23% among films), against a bar of 11% and 64% for predicting no change", "least_change_taken_as_resolved": "26%"}, "refractive index": {"bar": "missed, with an error in a change of 4.1% among films, against a bar of 3.5% and 19% for predicting no change", "least_change_taken_as_resolved": "7%"}, "dielectric constant κ": {"bar": "missed, with an error in a change of 37% (45% among films), against a bar of 15% and 90% for predicting no change", "least_change_taken_as_resolved": "57%"}, "Tauc gap": {"bar": "missed, with an error in a change of 23%, against a bar of 9% and 39% for predicting no change", "least_change_taken_as_resolved": "26%"}, "mean bond length": {"bar": "missed, with an error in a change of 2.7% among films, against a bar of 2% and 22% for predicting no change", "least_change_taken_as_resolved": "4%"}, "mean coordination number": {"bar": "missed, with an error in a change of 13% (15% among films), against a bar of 10% and 69% for predicting no change", "least_change_taken_as_resolved": "17%"}}}, "atoms_in_the_cell": {"Hf": 17, "N": 12, "O": 50, "Si": 17}, "density_g_per_cm3": 6.035, "youngs_modulus_gpa": 121.797, "mean_coordination": 5.029, "mean_bond_length_angstrom": 1.932, "formation_energy_ev_per_atom": -2.894, "static_dielectric_constant": 11.712, "refractive_index": 1.927, "tauc_gap_ev": 4.394, "bulk_modulus_gpa": 95.666, "shear_modulus_gpa": 47.288, "electronic_dielectric_constant": 3.6, "hse06_gap_between_levels_at_gamma_ev": 4.329, "failures": [], "structure_from_the_learned_potential": {"cubic_cell_side_angstrom": 10.751, "positions_angstrom": {"Hf": [[10.62, 1.647, 9.843], [4.146, 2.712, 0.809], [7.415, 7.018, 9.57], [0.738, 4.97, 10.0], [8.164, 9.948, 8.302], [7.478, 1.76, 0.217], [5.193, 8.23, 6.776], [9.172, 1.56, 4.5], [2.525, 2.297, 8.435], [7.148, 6.387, 4.711], [2.326, 10.272, 0.684], [5.595, 4.135, 6.687], [5.929, 0.91, 5.428], [0.474, 10.183, 6.948], [6.233, 3.404, 3.448], [1.663, 10.712, 3.922], [2.507, 7.463, 8.876]], "N": [[3.853, 3.764, 7.696], [4.822, 10.259, 6.37], [4.295, 3.47, 2.666], [4.934, 2.753, 5.132], [2.954, 3.844, 10.255], [0.861, 6.98, 10.234], [7.001, 0.494, 9.383], [7.785, 0.263, 6.207], [2.212, 0.538, 7.249], [8.998, 8.368, 9.466], [0.434, 9.714, 10.651], [2.086, 6.718, 3.982]], "O": [[3.04, 7.286, 6.748], [2.641, 1.593, 4.08], [4.181, 7.248, 1.917], [7.657, 5.971, 0.457], [6.269, 2.286, 7.38], [7.282, 1.73, 3.887], [9.354, 4.845, 2.179], [6.689, 8.41, 8.093], [9.456, 9.019, 1.77], [6.79, 5.334, 2.905], [2.404, 9.137, 2.605], [8.641, 2.87, 9.582], [0.101, 0.461, 5.106], [7.753, 7.554, 3.135], [9.294, 0.758, 0.592], [4.641, 9.762, 1.271], [5.917, 7.855, 10.632], [9.933, 2.238, 2.777], [8.709, 9.862, 4.027], [3.919, 8.207, 4.497], [9.39, 9.063, 6.561], [0.655, 0.119, 2.151], [2.714, 4.16, 4.8], [0.668, 3.056, 8.684], [3.773, 9.078, 8.282], [5.726, 2.663, 10.03], [4.312, 0.952, 8.694], [0.828, 8.648, 8.267], [4.202, 6.255, 9.148], [9.34, 4.122, 7.299], [0.138, 3.352, 0.594], [0.491, 5.186, 5.527], [7.089, 9.922, 1.974], [0.945, 4.351, 2.948], [5.615, 6.264, 6.153], [1.782, 1.076, 9.995], [6.959, 8.42, 5.47], [1.58, 9.101, 5.375], [10.002, 0.37, 8.338], [6.92, 4.34, 5.129], [9.476, 3.359, 5.019], [1.952, 5.478, 8.442], [7.309, 3.452, 1.464], [3.178, 8.509, 10.625], [8.875, 6.052, 5.509], [5.228, 0.024, 3.71], [5.857, 1.331, 1.441], [9.586, 5.314, 9.515], [7.193, 5.096, 8.473], [3.141, 1.169, 1.367]], "Si": [[8.617, 4.3, 8.718], [4.607, 8.228, 0.647], [7.826, 5.01, 1.674], [10.459, 3.636, 2.162], [9.715, 4.717, 5.852], [1.519, 5.106, 4.272], [8.173, 8.996, 2.724], [8.191, 9.517, 5.553], [3.707, 10.55, 7.571], [2.52, 7.75, 5.326], [3.174, 7.743, 3.068], [10.242, 10.253, 1.146], [10.687, 8.325, 9.741], [3.562, 2.948, 4.133], [5.66, 10.654, 2.196], [3.446, 4.829, 8.936], [5.859, 1.581, 8.785]]}}, "structure_relaxed_by_dft": {"cubic_cell_side_angstrom": 10.722, "positions_angstrom": {"Hf": [[10.588, 1.619, 9.816], [4.119, 2.714, 0.824], [7.397, 6.989, 9.509], [0.736, 4.946, 9.964], [8.126, 9.927, 8.274], [7.458, 1.75, 0.239], [5.162, 8.199, 6.755], [9.154, 1.545, 4.489], [2.509, 2.29, 8.4], [7.123, 6.369, 4.695], [2.343, 10.255, 0.68], [5.611, 4.154, 6.701], [5.915, 0.924, 5.438], [0.453, 10.136, 6.919], [6.222, 3.387, 3.44], [1.671, 10.692, 3.91], [2.495, 7.438, 8.85]], "N": [[3.875, 3.736, 7.698], [4.816, 10.231, 6.36], [4.277, 3.481, 2.666], [4.93, 2.758, 5.124], [2.926, 3.851, 10.234], [0.864, 6.957, 10.211], [6.969, 0.486, 9.375], [7.788, 0.254, 6.201], [2.19, 0.532, 7.238], [8.971, 8.341, 9.432], [0.446, 9.704, 10.604], [2.07, 6.71, 3.951]], "O": [[3.022, 7.257, 6.73], [2.614, 1.622, 4.1], [4.205, 7.234, 1.906], [7.593, 5.936, 0.429], [6.259, 2.262, 7.355], [7.261, 1.711, 3.897], [9.319, 4.845, 2.172], [6.68, 8.367, 8.061], [9.44, 8.972, 1.744], [6.755, 5.321, 2.899], [2.425, 9.125, 2.599], [8.611, 2.852, 9.562], [0.106, 0.46, 5.088], [7.735, 7.524, 3.119], [9.259, 0.744, 0.588], [4.625, 9.763, 1.247], [5.934, 7.873, 10.593], [9.884, 2.225, 2.756], [8.695, 9.837, 4.0], [3.932, 8.164, 4.495], [9.374, 9.007, 6.528], [0.655, 0.113, 2.15], [2.716, 4.183, 4.806], [0.651, 3.041, 8.662], [3.764, 9.042, 8.254], [5.703, 2.655, 10.015], [4.287, 0.952, 8.675], [0.83, 8.617, 8.236], [4.229, 6.249, 9.102], [9.331, 4.098, 7.278], [0.125, 3.341, 0.588], [0.493, 5.19, 5.522], [7.069, 9.907, 1.963], [0.939, 4.327, 2.945], [5.59, 6.239, 6.131], [1.799, 1.096, 9.988], [6.929, 8.401, 5.442], [1.594, 9.089, 5.358], [9.966, 0.352, 8.317], [6.92, 4.324, 5.122], [9.46, 3.36, 4.987], [1.965, 5.465, 8.422], [7.283, 3.442, 1.461], [3.17, 8.477, 10.594], [8.845, 6.054, 5.517], [5.194, 0.021, 3.718], [5.835, 1.355, 1.474], [9.531, 5.311, 9.483], [7.146, 5.032, 8.405], [3.12, 1.173, 1.413]], "Si": [[8.589, 4.268, 8.689], [4.612, 8.219, 0.63], [7.789, 5.006, 1.665], [10.42, 3.628, 2.153], [9.69, 4.713, 5.836], [1.513, 5.104, 4.258], [8.156, 8.966, 2.7], [8.176, 9.484, 5.529], [3.686, 10.521, 7.549], [2.509, 7.72, 5.307], [3.184, 7.723, 3.053], [10.223, 10.217, 1.138], [10.659, 8.299, 9.713], [3.556, 2.964, 4.138], [5.636, 10.638, 2.206], [3.465, 4.815, 8.919], [5.835, 1.579, 8.767]]}}, "run_times": ["melt and quench on the learned potential PET-MAD-S 1.6 (with VASP's single points, to correct its pressure), 6 runs (96 to 104 atoms): 5,054 to 6,719 s each on 4 vCPUs (AMD EPYC).", "r²SCAN+rVV10 relaxation in VASP, 6 runs (96 to 104 atoms): 227 to 620 s each on 16 vCPUs (AMD EPYC, Intel Xeon).", "r²SCAN response to a field in VASP, 4 runs (96 to 104 atoms): 728 to 1,705 s each on 16 vCPUs (AMD EPYC, Intel Xeon).", "r²SCAN+rVV10 force constants in VASP, 4 runs (96 to 104 atoms): 574 to 851 s each on 16 vCPUs (AMD EPYC).", "r²SCAN+rVV10 elastic constants in VASP, 6 runs (96 to 104 atoms): 923 to 1,306 s each on 16 vCPUs (AMD EPYC).", "HSE06 levels in VASP, 4 runs (96 to 104 atoms): 123 to 216 s each on 16 vCPUs (AMD EPYC, Intel Xeon).", "r²SCAN optical spectrum in VASP, 4 runs (96 to 104 atoms): 637 to 769 s each on 16 vCPUs (AMD EPYC)."]}